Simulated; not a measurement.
{"formula": "Fe3Rh4Al", "space_group": "Pmmm", "property": "Bader charges", "method": {"name": "r²SCAN, with Bader's analysis of the density", "program": "our DFT code", "known_error": "In our tests on over 100 crystals, our DFT code's and VASP's mean charges of an element differed by 0.01 e in the median, and by about 0.3 e at most, in perchlorates, where our DFT code's match a calculation with all the electrons."}, "notes": ["Sites are numbered by element in the order of the structure's list, and are given only where an element's atoms differ by 0.05 e or more.", "A Bader charge is not an oxidation state: in a salt it's usually smaller, and in an alloy it also counts how the atoms share the space.", "Our own script averages the atoms' charges, and gives any maximum of the density on a bond between two like atoms of a non-metal or metalloid to those atoms.", "Electrons between the atoms, as in an electride, count as an atom's unless the density has a maximum there.", "The remaining notes are on the crystal's structure and ground state.", "r²SCAN puts the magnetic metals Cr, Fe and Co too low in energy beside many of their compounds, so one that has been made can seem unstable, most of all where that element is among its competing phases.", "r²SCAN can give a metal moments that are too large, or that the real one lacks, and can choose the wrong order."], "caution": "The crystal's structure or ground state is in some doubt; see the notes after the results.", "values": {"mean_charges_e": {"Fe": 0.68, "Rh": -1.01, "Al": 2.01}, "charges_of_unlike_sites_e": {"Rh1": -0.67, "Rh2": -1.34, "Rh3": -1.02}, "mean_basin_volumes_Å3": {"Fe": 10.2, "Rh": 17.7, "Al": 5.3}}, "structure": {"cell": {"a": 2.971, "b": 4.23, "c": 8.492}, "sites": [["Fe", "1a", 0, 0, 0], ["Fe", "2r", 0, 0.5, 0.2491], ["Rh", "1f", 0.5, 0.5, 0], ["Rh", "1h", 0.5, 0.5, 0.5], ["Rh", "2s", 0.5, 0, 0.252], ["Al", "1c", 0, 0, 0.5]], "relaxed_in": "r²SCAN", "starting_structure": "a calculated one from the Alexandria database"}, "ground_state": {"method": "r²SCAN", "program": "our DFT code", "energy_above_hull_meV_per_atom": 14, "magnetic_order": "ferromagnetic"}, "notes_on_the_results": {"notes": ["The remaining notes are on the crystal's structure and ground state.", "The ground state leaves out spin–orbit coupling, which is strong on Rh, and can change or remove the moments, and with them the order and any gap."]}, "run_times": {"this_property": ["Our DFT code, r²SCAN single point with Bader charges (8 atoms, 840 k-points, spin-polarised): 40 s on 16 vCPUs (AMD EPYC)."]}}